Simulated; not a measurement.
{"formula": "TaC", "space_group": "Fm-3m", "property": "the elastic constants, and the bulk, shear and Young's moduli, in a hybrid", "method": {"name": "small strains in a hybrid, starting from the crystal as relaxed in B3LYP", "program": "dft", "run_in": "B3LYP", "as_run": ["The DFT code strained the relaxed crystal in B3LYP. Its stresses are corrected for a coarse k-mesh by runs of r²SCAN. r²SCAN has next to no gap there, so that correction is rough. With unscreened exchange a metal's shear constants may be further off."], "in_general": "The crystal is strained slightly along each independent direction, in the hybrid that relaxed it and its own magnetic order. Each cell's atoms are relaxed on a coarse k-mesh, and r²SCAN's change of stress on a fine one corrects for that, except in a magnetic or correlated insulator, or where a strain nearly closes r²SCAN's gap. The moduli are Hill's means at 0 K. The DFT code relaxes the crystal and each strained cell's atoms, and gives the stresses. Our own scripts combine them and fit the constants."}, "caution": "Some of these results are doubtful; see the notes after them.", "structure": {"cell": {"a": 4.49}, "sites": [["Ta", "4a", 0, 0, 0], ["C", "4b", 0.5, 0.5, 0.5]], "relaxed_in": "B3LYP", "starting_structure": "a measured one from the Crystallography Open Database"}, "values": {"bulk_modulus_in_GPa": 328, "shear_modulus_in_GPa": 222, "Young's_modulus_in_GPa": 543}, "notes_on_the_results": {"notes": ["The DFT code strained the relaxed crystal in B3LYP. Its stresses are corrected for a coarse k-mesh by runs of r²SCAN. r²SCAN has next to no gap there, so that correction is rough. With unscreened exchange a metal's shear constants may be further off.", "Elastic constants in GPa (atoms relaxed under strains of about 2%): C₁₁ = 688, C₁₂ = 149, C₄₄ = 194.", "A polycrystal, by Hill's mean: bulk modulus 328 GPa, shear modulus 222 GPa, Young's modulus 543 GPa, Poisson's ratio 0.22.", "With 2,744 k-points on the coarse mesh in place of 1,728, the bulk and shear moduli are 328 and 218 GPa, and single strains' stiffnesses move by up to 4%.", "Held at the hybrid's lattice and not its own, and with its atoms relaxed, r²SCAN gives a bulk modulus of 315 GPa and a shear modulus of 221 GPa."], "on_the_method": {"caveats": ["With 2,744 k-points on the coarse mesh in place of 1,728, the bulk and shear moduli are 328 and 218 GPa, and single strains' stiffnesses move by up to 4%."]}}, "run_times": {"this_calculation": ["r²SCAN relaxation in a fixed cell for the elastic constants (2 atoms, 26×26×26 k-mesh, 1 step): 4 s on 4 vCPUs (AMD EPYC).", "r²SCAN relaxation in a fixed cell for the elastic constants, 2 runs (2 atoms, 26×26×26 k-mesh, 1 step): 5 s each on 16 vCPUs (AMD EPYC).", "B3LYP relaxation in a fixed cell for the elastic constants, 2 runs (2 atoms, 12×12×12 k-mesh, 1 step): 30 to 31 s each on 16 vCPUs (AMD EPYC).", "r²SCAN single point for the elastic constants, 6 runs (2 atoms): from 2 s (12×12×12 k-mesh) to 24 s (26×26×26 k-mesh) on 4 vCPUs, summing to 45 s.", "B3LYP single point for the elastic constants, 2 runs (2 atoms, 14×14×14 k-mesh): 46 to 84 s each on 16 vCPUs.", "Together these used 57 vCPU-minutes."]}}